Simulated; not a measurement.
{"formula": "Bi2SnSe4", "space_group": "R-3m", "property": "Seebeck coefficient against doping and temperature", "of": {"carriers": "holes"}, "method": {"name": "Boltzmann equation at a constant relaxation time, on HSE06's bands with spin–orbit coupling, as our own script fitted them to its levels and r²SCAN's", "program": "The DFT code and BoltzTraP2 26.3.1", "known_error": "In our tests on five undoped semimetals at 300 K, it had the wrong sign in two, and missed the measured coefficients by 8 to 79 μV/K, while it gave another, Fe₂VAl, a false gap of about 1 eV. In later tests with the DFT code on ScAs and WSi₂, whose bands overlap by over 1 eV, it had the right signs, and missed their small coefficients by up to 7 μV/K. In our tests on 16 doped crystals with gaps under 1 eV in r²SCAN, it missed 66 measured coefficients by 20 μV/K in the median, and nine in ten by under 70. Our checks add no k-points between the lines that a note describes, so a value can occasionally be off by several times what they show, above all where many bands cross near an edge, as in a supercell."}, "notes": ["Each mass is that of one parabolic band with as many holes and the same conductivity or Seebeck coefficient. Those are of the holes alone, and count the undoped crystal's own among them.", "The values without an axis are for grains of all orientations side by side.", "While one sign of carrier conducts, the coefficient depends on how the relaxation time changes with energy, and not on its length. The second set of values has scattering in proportion to the density of states, which in doped crystals missed measurements by more, nearly always falling short, and sometimes had the wrong sign.", "The highest power factor is sought among the dopings of 10¹⁷ to 10²¹ per cm³ that give the coefficient the carriers' own sign, and leave the Fermi level within 0.5 eV of the gap.", "Doping only moves the Fermi level in the static crystal's bands, which is crude at 10²¹ per cm³. Phonon drag and polarons are left out, and whether the crystal can be so doped or so heated isn't calculated.", "The remaining notes are on the crystal's structure and ground state.", "The ground state's two gaps alone don't show whether spin–orbit coupling has inverted the bands.", "Without spin–orbit coupling, the gap in r²SCAN+rVV10 of a compound of Pb, Bi or Po can be far wider than the real one, as it is in PbTe and Bi₂Te₃.", "With spin–orbit coupling a gap in r²SCAN+rVV10 is usually too narrow, unless the bands are inverted, so it needn't be nearer the real one than the gap without."], "caution": "Some of these results are doubtful; see the notes after them.", "values": {"net_doping_per_cm3": [1e+18, 1e+19, 1e+20, 1e+21], "seebeck_coefficient_microvolt_per_K": {"300 K": [518, 348, 191, 76], "600 K": [57, 343, 291, 125], "900 K": [37, 107, 302, 154]}, "seebeck_coefficient_with_scattering_by_density_of_states_microvolt_per_K": {"300 K": [214, 149, 61, 8], "600 K": [-174, -161, 108, 44], "900 K": [-109, -120, -76, 66]}, "seebeck_coefficient_by_axis_microvolt_per_K": {"a": {"300 K": [508, 346, 194, 78], "600 K": [-13, 301, 293, 127], "900 K": [-24, 40, 288, 154]}, "c": {"300 K": [536, 351, 186, 73], "600 K": [311, 427, 288, 123], "900 K": [306, 340, 327, 152]}}, "conductivity_over_relaxation_time_1e18_per_ohm_m_s": {"300 K": [0.091, 0.87, 7.9, 59], "600 K": [0.58, 0.82, 6.1, 48], "900 K": [2.1, 2.1, 5.1, 39]}, "conductivity_over_relaxation_time_by_axis_1e18_per_ohm_m_s": {"a": {"300 K": [0.086, 0.81, 7.3, 56], "600 K": [0.69, 0.83, 5.8, 46], "900 K": [2.6, 2.5, 5.0, 38]}, "c": {"300 K": [0.1, 0.99, 9.2, 63], "600 K": [0.38, 0.82, 6.8, 52], "900 K": [1.2, 1.4, 5.3, 42]}}, "undoped_seebeck_coefficient_microvolt_per_K": {"300 K": -68, "600 K": 9, "900 K": 29}, "undoped_seebeck_coefficient_with_scattering_by_density_of_states_microvolt_per_K": {"300 K": -334, "600 K": -167, "900 K": -108}, "undoped_seebeck_coefficient_by_axis_microvolt_per_K": {"a": {"300 K": -148, "600 K": -55, "900 K": -31}, "c": {"300 K": 222, "600 K": 269, "900 K": 301}}, "undoped_conductivity_over_relaxation_time_1e18_per_ohm_m_s": {"300 K": 0.023, "600 K": 0.6, "900 K": 2.2}, "undoped_conductivity_over_relaxation_time_by_axis_1e18_per_ohm_m_s": {"a": {"300 K": 0.028, "600 K": 0.72, "900 K": 2.6}, "c": {"300 K": 0.015, "600 K": 0.36, "900 K": 1.2}}, "undoped_carriers_of_each_sign_per_cm3": {"300 K": 8.4e+16, "600 K": 3.1e+18, "900 K": 1.6e+19}, "fermi_level_below_the_valence_band_top_eV": {"300 K": [-0.06, 0.0, 0.07, 0.19], "600 K": [-0.17, -0.11, 0.01, 0.16], "900 K": [-0.22, -0.2, -0.08, 0.12]}, "conductivity_mass_in_electron_masses": {"300 K": [0.32, 0.32, 0.36, 0.48], "600 K": [0.44, 0.45, 0.46, 0.59], "900 K": [0.59, 0.59, 0.6, 0.72]}, "seebeck_mass_in_electron_masses": {"300 K": [1.4, 1.5, 1.9, 2.6], "600 K": [2.1, 2.2, 2.2, 2.4], "900 K": [2.2, 2.2, 2.2, 2.1]}, "highest_power_factor_over_relaxation_time_1e10_W_per_m_K2_s": {"300 K": 38, "600 K": 81, "900 K": 95}, "doping_at_that_power_factor_per_cm3": {"300 K": 4e+20, "600 K": 6e+20, "900 K": 7e+20}, "seebeck_coefficient_at_that_power_factor_microvolt_per_K": {"300 K": 111, "600 K": 162, "900 K": 180}, "gap_of_these_bands_eV": 0.2}, "structure": {"cell": {"a": 4.168, "c": 39.7}, "sites": [["Bi", "6c", 0, 0, 0.4265], ["Sn", "3a", 0, 0, 0], ["Se", "6c", 0, 0, 0.1318], ["Se", "6c", 0, 0, 0.2892]], "relaxed_in": "r²SCAN+rVV10", "starting_structure": "a calculated one, made by putting other elements into a structure from the Materials Project or the Crystallography Open Database and relaxing it with the learned potential PET-OMat"}, "ground_state": {"method": "r²SCAN+rVV10", "program": "dft", "energy_above_hull_meV_per_atom": 10, "magnetic_order": "none"}, "notes_on_the_results": {"notes": ["The bands are r²SCAN's, corrected by a fit to HSE06's own levels at 44 k-points. Near the edges the fit misses a point that is left out of it by about 3 meV, on average.", "The bands have a gap of 0.20 eV, against a gap of 0.10 eV in r²SCAN with spin–orbit coupling. HSE06 was made self-consistent on a thin k-mesh, which can widen a narrow gap by about 0.05 eV.", "The sums count the calculated bands' states within 1.2 eV of the band edges, with BoltzTraP2's limit on the Fermi function's argument (fd._FD_XMAX) set to 60. For the second set, our script finds the mean squared velocity at each energy in bins of 0.005 meV, on up to eight randomly shifted k-meshes.", "BoltzTraP2 interpolated the bands from 2,971 k-points that symmetry leaves distinct, and misses further points near the edges by about 1 meV. The crystal's lattice planes lie up to 13.2 Å apart, so each k-point near a band edge was put on a line of 16 across the zone, at right angles to those planes. As a check, the sums were repeated with lines of half as many, and with a Fourier series that is smoother from one line to the next, and on a coarser mesh of the interpolated bands, each time with other random shifts. That changes the given tables of Seebeck coefficients and conductivities by 1% or less, with a coefficient's size taken as at least 86 μV/K and at most 500.", "The undoped crystal's own electrons and holes change the coefficient by 10 μV/K or more up to 10¹⁸ per cm³ at 300 K, up to 10¹⁹ at 600 K and up to 10²⁰ at 900 K, and the second set's often at heavier doping and lower temperature too. Those values hang on the gap, and on giving electrons and holes the same relaxation time.", "The undoped values hang on the gap, and the coefficient above all on the assumption that electrons and holes have the same relaxation time. At 600 and 900 K the two sets disagree even in its sign, so the bands alone don't settle it. At 300 K they hold only for a perfect crystal, since a real one's defects can outnumber so few carriers."]}, "run_times": {"this_property": ["r²SCAN single point, 2 runs (7 atoms): 8 s (64 k-points) and 8 s (196 k-points) on 4 vCPUs (AMD EPYC).", "r²SCAN single point with band energies, 3 runs (7 atoms, 128 k-points): from 11 s (bands at 7 k-points) to 21 s (bands at 89 k-points) on 4 vCPUs (AMD EPYC), summing to 45 s.", "r²SCAN+SOC single point with band energies, 6 runs (7 atoms, 98 k-points): from 8 s (bands at 24 k-points) to 24 s (bands at 131 k-points) on 16 vCPUs (AMD EPYC), summing to 99 s.", "r²SCAN+SOC single point with band energies, 3 runs (7 atoms, 98 k-points): from 18 s (bands at 4 k-points) to 24 s (bands at 8 k-points) on 4 vCPUs (AMD EPYC), summing to 62 s.", "Gaussian-process model of a hybrid's correction to the bands, 3 runs: 2 s each on 4 vCPUs (AMD EPYC), summing to 6 s.", "HSE06+SOC single point with band energies, 2 runs (7 atoms, 16 k-points, light settings): 2.4 min (bands at 22 k-points) and 2.4 min (bands at 18 k-points) on 16 vCPUs (AMD EPYC).", "r²SCAN+SOC single point with band energies, 20 runs (7 atoms, 98 k-points): from 18 s (bands at 128 k-points) to 55 s (bands at 129 k-points) on 16 vCPUs (Intel Xeon), summing to 12 min.", "BoltzTraP2, band interpolation and Boltzmann transport, 4 runs (7 atoms, 5 bands): from 44 s (1,495 irreducible k-points) to 2.3 min (2,971 irreducible k-points) on 4 vCPUs (AMD EPYC), summing to 6.3 min.", "Together these used 5.6 vCPU-hours."]}}